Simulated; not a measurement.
{"formula": "Sr5W3O14", "space_group": "Cc", "property": "dielectric response", "method": {"name": "r²SCAN perturbation theory, at 0 K", "program": "dft"}, "notes": ["The indices and the reflectance, at normal incidence, hold well below the gap and above the vibrations, and the polarisability is by Clausius and Mossotti's relation. A single permittivity is a mean over directions, and the single index and the reflectance follow from the mean electronic permittivity. The principal indices are listed lowest first, and the birefringence is their spread.", "Tensors have x along a and y in the plane of a and b, and a Born tensor is that of the atom at its site's listed position, with a row for each direction of the field. An element's sites are numbered in the structure's order.", "The listed frequencies are harmonic, at Γ and transverse, with each degenerate set given once. Stability away from Γ wasn't calculated.", "The values leave out spin–orbit coupling.", "The remaining notes are on the crystal's structure and ground state.", "The crystal's structure is within 0.1 Å of space group Aea2.", "The gap in r²SCAN is typically 20 to 30% too narrow, by our tests."], "caution": "Some of these results are doubtful; see the notes after them.", "structure": {"cell": {"a": 10.821, "b": 10.727, "c": 10.876, "beta": 89.99}, "sites": [["Sr", "4a", 0, 0.0003, 0], ["Sr", "4a", -0.0001, 0.5004, 0.0533], ["Sr", "4a", 0.0041, 0.2516, 0.278], ["Sr", "4a", 0.2417, 0.2637, 0.5362], ["Sr", "4a", 0.241, 0.2364, 0.0174], ["W", "4a", 0.2428, 0.4916, 0.7743], ["W", "4a", 0.2428, 0.0086, 0.779], ["W", "4a", 0.484, 0.25, 0.2766], ["O", "4a", 0.0111, 0.2049, 0.6122], ["O", "4a", 0.011, 0.2952, 0.941], ["O", "4a", 0.1266, 0.1275, 0.8214], ["O", "4a", 0.1267, 0.3724, 0.7321], ["O", "4a", 0.1522, 0.431, 0.4026], ["O", "4a", 0.1528, 0.0682, 0.1505], ["O", "4a", 0.1703, 0.3878, 0.168], ["O", "4a", 0.1709, 0.1121, 0.3854], ["O", "4a", 0.336, 0.39, 0.8854], ["O", "4a", 0.3364, 0.1103, 0.6681], ["O", "4a", 0.3531, 0.4316, 0.6521], ["O", "4a", 0.3535, 0.0695, 0.9011], ["O", "4a", 0.3748, 0.1286, 0.2324], ["O", "4a", 0.3746, 0.3712, 0.3209]], "relaxed_in": "r²SCAN", "starting_structure": "a calculated one from the Materials Project"}, "values": {"static_permittivity": null, "electronic_permittivity": 4.1, "ionic_permittivity": null, "refractive_index": 2.02, "principal_refractive_indices": [2.014, 2.023, 2.037], "birefringence": 0.023, "reflectance_below_the_gap": 0.115, "electronic_polarisability_Å3_per_formula_unit": 38.3, "static_permittivity_tensor": null, "electronic_permittivity_tensor": [[4.09, 0, 0], [0, 4.15, 0], [0, 0, 4.06]], "born_charges_e": [{"site": "Sr1", "mean": 2.75, "tensor": [[2.92, 0.09, -0.12], [-0.09, 2.06, -0.45], [0.06, -0.15, 3.26]]}, {"site": "Sr2", "mean": 2.74, "tensor": [[2.9, 0.09, 0.11], [-0.09, 2.05, 0.45], [-0.06, 0.15, 3.26]]}, {"site": "Sr3", "mean": 2.7, "tensor": [[3.23, 0, 0], [0, 3.1, -0.15], [0, -0.16, 1.78]]}, {"site": "Sr4", "mean": 2.69, "tensor": [[1.97, 0.07, -0.3], [-0.09, 2.92, 0.13], [0.03, -0.06, 3.17]]}, {"site": "Sr5", "mean": 2.69, "tensor": [[1.97, -0.08, 0.3], [0.08, 2.92, 0.13], [-0.03, -0.07, 3.17]]}, {"site": "W1", "mean": 7.16, "tensor": [[7.41, 0.28, 0.52], [0.27, 7.53, 0.72], [-0.05, -0.26, 6.55]]}, {"site": "W2", "mean": 7.16, "tensor": [[7.4, -0.27, -0.51], [-0.28, 7.52, 0.72], [0.05, -0.25, 6.55]]}, {"site": "W3", "mean": 7.13, "tensor": [[7.27, 0, 0], [0, 7.85, 1.22], [0, -0.08, 6.27]]}, {"site": "O1", "mean": -2.35, "tensor": [[-1.67, -0.01, 0.31], [0.05, -1.81, -0.73], [0.39, -0.59, -3.57]]}, {"site": "O2", "mean": -2.35, "tensor": [[-1.68, 0.01, -0.31], [-0.05, -1.81, -0.73], [-0.39, -0.6, -3.56]]}, {"site": "O3", "mean": -2.66, "tensor": [[-3.37, 2.13, 0.28], [2.22, -3.3, -0.24], [0.13, -0.1, -1.31]]}, {"site": "O4", "mean": -2.66, "tensor": [[-3.37, -2.13, -0.28], [-2.22, -3.31, -0.24], [-0.13, -0.1, -1.3]]}, {"site": "O5", "mean": -2.49, "tensor": [[-2.32, -0.43, 1.04], [-0.32, -2.16, 0.89], [0.99, 0.94, -3.0]]}, {"site": "O6", "mean": -2.49, "tensor": [[-2.3, 0.42, -1.06], [0.31, -2.15, 0.9], [-0.99, 0.94, -3.01]]}, {"site": "O7", "mean": -2.48, "tensor": [[-2.11, -0.53, -0.6], [-0.61, -2.81, -1.03], [-0.7, -1.15, -2.54]]}, {"site": "O8", "mean": -2.48, "tensor": [[-2.1, 0.53, 0.61], [0.61, -2.81, -1.04], [0.7, -1.15, -2.54]]}, {"site": "O9", "mean": -2.51, "tensor": [[-2.4, 0.47, -0.78], [0.59, -2.53, 0.89], [-0.96, 1.0, -2.59]]}, {"site": "O10", "mean": -2.51, "tensor": [[-2.41, -0.47, 0.77], [-0.59, -2.52, 0.88], [0.95, 0.99, -2.59]]}, {"site": "O11", "mean": -2.44, "tensor": [[-2.62, 0.37, 1.21], [0.29, -1.9, -0.65], [1.1, -0.63, -2.79]]}, {"site": "O12", "mean": -2.44, "tensor": [[-2.63, -0.38, -1.19], [-0.29, -1.91, -0.64], [-1.09, -0.63, -2.78]]}, {"site": "O13", "mean": -2.57, "tensor": [[-3.04, -2.11, -0.24], [-1.98, -3.46, -0.44], [-0.11, -0.26, -1.21]]}, {"site": "O14", "mean": -2.57, "tensor": [[-3.04, 2.12, 0.24], [1.99, -3.46, -0.45], [0.11, -0.26, -1.22]]}], "infrared_active_frequencies_cm-1": [4, 6, 52, 52, 63, 65, 68, 73, 73, 79, 80, 84, 89, 90, 91, 95, 100, 100, 101, 104, 106, 109, 114, 119, 123, 123, 124, 127, 130, 132, 135, 137, 138, 143, 148, 153, 154, 160, 163, 166, 172, 177, 180, 182, 185, 198, 200, 201, 202, 203, 204, 211, 212, 218, 222, 236, 237, 243, 255, 257, 259, 268, 277, 282, 283, 294, 305, 307, 308, 316, 316, 316, 320, 325, 335, 336, 338, 342, 343, 344, 345, 360, 365, 386, 388, 392, 395, 403, 405, 407, 419, 425, 430, 434, 434, 443, 451, 457, 459, 460, 470, 530, 537, 541, 558, 581, 588, 606, 608, 612, 628, 636, 636, 658, 678, 679, 679, 689, 690, 709, 720, 727, 744, 798, 804, 890, 892, 953, 954], "permittivity_that_each_adds": null, "other_optical_frequencies_cm-1": [], "highest_polar_longitudinal_frequency_cm-1": 954}, "ground_state": {"method": "r²SCAN", "program": "dft", "energy_above_hull_meV_per_atom": 68, "magnetic_order": "none"}, "notes_on_the_results": {"notes": ["The static permittivity is too unsure to count as a result. A polar vibration, at 4 cm⁻¹, is too near zero to tell whether the crystal would distort, since for such a vibration a real frequency under 20 cm⁻¹ can't be told from an imaginary one. As calculated, the static permittivity would be 1632 along b, and from 29.8 to 60.0 in the plane of a and c, with a mean of 574. The polar vibrations' mean frequency, weighted by what each adds and taken over inverse squares, is only roughly 5 cm⁻¹.", "The lowest optical vibration's kinetic energy is 86% Sr, and the highest one's 99% O."], "on_the_method": {"known_error": "In our tests against measurements, in r²SCAN, electronic permittivities under 5, in transition metals' compounds, were typically 10% off (4 crystals)."}}, "run_times": {"this_property": ["r²SCAN DFPT Γ-point phonons, permittivity and Born charges with their ground state (44 atoms, 18 k-points, further k-points of its own for the field's response): 10 s on one H100 GPU.", "r²SCAN DFPT Γ-point phonons with their ground state (44 atoms, 72 k-points): 19 s on one H100 GPU.", "Together these used 29 s of an H100."]}}